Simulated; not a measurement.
{"formula": "Ir2FeAl", "space_group": "Fm-3m", "property": "magnetocrystalline anisotropy and orbital moments", "method": {"name": "r²SCAN with spin–orbit coupling, by second variation with a local stand-in for r²SCAN's exchange–correlation kernel in the spins' response", "program": "dft", "known_error": "We haven't tested its orbital moments against measurements."}, "notes": ["Orbital moments are means over a site's atoms, within atomic spheres, in second variation, and positive where parallel to the atom's spin.", "The finest k-mesh has 729 points, with 43 empty bands and a smearing of 0.1 eV.", "The remaining notes are on the crystal's structure and ground state.", "r²SCAN puts the magnetic metals Cr, Fe and Co too low in energy beside many of their compounds, so one that has been made can seem unstable, most of all where that element is among its competing phases.", "r²SCAN can give a metal moments that are too large, or that the real one lacks, and can choose the wrong order."], "values": {"anisotropy_constant_MJ_per_m3": null, "spin_magnetisation_T": 0.98, "orbital_moments_μB": {"spins along a": {"Ir": 0.055, "Fe": 0.056}}}, "structure": {"cell": {"a": 6.004}, "sites": [["Ir", "8c", 0.25, 0.25, 0.25], ["Fe", "4a", 0, 0, 0], ["Al", "4b", 0.5, 0.5, 0.5]], "relaxed_in": "r²SCAN", "starting_structure": "a calculated one from the Materials Project"}, "ground_state": {"method": "r²SCAN", "program": "dft", "energy_above_hull_meV_per_atom": 20, "magnetic_order": "ferromagnetic"}, "notes_on_the_results": {"notes": ["Spin–orbit coupling is added to the collinear state by second variation. In r²SCAN the spin moments within atomic spheres are Ir 0.58, Fe 3.42 μB.", "The crystal and its order are cubic, so to second order in the coupling no direction is favoured. The fourth-order constant that is left isn't calculated. In a metal it is usually some hundredths of a MJ/m³, but can be much more where an atom has a large orbital moment.", "The remaining notes are on the crystal's structure and ground state.", "The crystal lies 20 meV per atom above another structure of this formula, one from our own calculations in space group P4/mmm."]}, "run_times": {"this_property": ["r²SCAN single point with force-theorem magnetic anisotropy (4 atoms, 9×9×9 k-mesh, spin-polarised): 15 s on 4 vCPUs (AMD EPYC)."]}}